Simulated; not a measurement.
{"formula": "Hf2TiSe6", "space_group": "C2/m", "property": "spin–orbit splittings at the band edges", "method": {"name": "r²SCAN with spin–orbit coupling", "program": "dft", "known_error": "In our tests on 11 semiconductors with no atom heavier than tellurium, r²SCAN's split-off energies were typically 5% under the measured ones (in Carrier and Wei, arXiv:cond-mat/0403409), while its gaps are usually too narrow, and its spin splittings have had only one test against measurement (Sakano et al., arXiv:1205.3005)."}, "notes": ["The bands, and so the gap, were made self-consistent with spin–orbit coupling, with no atom moved.", "The remaining notes are on the crystal's structure and ground state.", "With spin–orbit coupling a gap in r²SCAN+rVV10 is usually too narrow, so it needn't be nearer the real one than the gap without."], "caution": "The crystal's structure or ground state is in some doubt; see the notes after the results.", "values": {"r²SCAN_gap_without_the_coupling_eV": 0.2, "r²SCAN_gap_with_the_coupling_eV": 0.0}, "structure": {"cell": {"a": 16.48, "b": 3.692, "c": 7.654, "beta": 105.94}, "sites": [["Hf", "4i", 0.3354, 0, 0.669], ["Ti", "2a", 0, 0, 0], ["Se", "4i", 0.1621, 0, 0.0808], ["Se", "4i", 0.1664, 0, 0.5824], ["Se", "4i", 0.5021, 0, 0.7652]], "relaxed_in": "r²SCAN+rVV10", "starting_structure": "a calculated one from the Alexandria database"}, "ground_state": {"method": "r²SCAN+rVV10", "program": "dft", "energy_above_hull_meV_per_atom": 21, "magnetic_order": "none"}, "notes_on_the_results": {"notes": ["With the coupling any gap is under 0.05 eV in this functional, so there are no band edges to tell of.", "HSE06 with the coupling keeps a gap, of 0.40 eV.", "The remaining notes are on the crystal's structure and ground state.", "In r²SCAN+rVV10, a gap as narrow as this crystal's is often half the real one, or less."]}, "run_times": {"this_property": ["r²SCAN single point, 2 runs (9 atoms): 10 s (36 k-points) and 23 s (200 k-points) on 4 vCPUs (AMD EPYC).", "r²SCAN single point with band energies (9 atoms, 108 k-points, bands at 178 k-points): 12 s on 16 vCPUs (AMD EPYC).", "r²SCAN single point with band energies (9 atoms, 108 k-points, bands at 21 k-points): 17 s on 4 vCPUs (AMD EPYC).", "r²SCAN+SOC single point with band energies (9 atoms, 80 k-points, with a search for the band edges over many further k-points): 22 s on 16 vCPUs (AMD EPYC).", "Together these used 12 vCPU-minutes."]}}